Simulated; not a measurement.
{"formula": "ThSiO4", "space_group": "I4_1/amd", "property": "lattice thermal conductivity", "of": {"temperature_K": 600}, "method": {"name": "the phonons' Boltzmann equation with three-phonon, four-phonon and isotope scattering, and wave-like tunnelling between branches, on forces from r²SCAN", "program": "The DFT code, phono3py 4.13 and FourPhonon 1.3, with our own scripts for the force constants", "known_error": "In our test of r²SCAN near 300 K on 44 crystals that are bonded in three dimensions, it lay typically 13% above single crystals' measured values and 50% above polycrystals', and one in ten was off by a factor of 2."}, "notes": ["The conductivity is a mean over directions, for the perfect lattice as it is at 0 K, whether or not that survives to this temperature.", "The force constants were fitted to the forces in 76 randomly displaced supercells, with Born charges found by perturbation theory with r²SCAN.", "The strongest bonds set the cubic forces' share, which says little of a loosely held atom.", "The carriers' medians are weighted by the heat that each mode carries, and that of the free path needn't be the product of the other two. These medians follow whichever modes still carry the heat, so more scattering can raise them.", "Branches are counted from the lowest at each wavevector.", "The phonons' mesh has 686 wavevectors, and a listed mode's share of the heat is that of all its equivalent wavevectors together. The modes nearest Γ also stand for the longer waves that the mesh misses, so their shares, and those of the lowest frequencies, depend on the mesh.", "Tunnelling between branches is in the conductivity, and is left out of the shares of the heat and of the medians.", "The grains' walls are taken to scatter every phonon. The values by axis within one grain have the bulk crystal's tunnelling.", "Wavevectors q are in the reciprocal axes of the conventional cell.", "The vibrations are calculated without spin–orbit coupling, which can shift them with such heavy atoms.", "The remaining notes are on the crystal's structure and ground state.", "The gap in r²SCAN is typically 20 to 30% too narrow, by our tests."], "values": {"conductivity_W_per_m_K": 7.3, "conductivity_by_axis_W_per_m_K": {"a": 6.8, "b": 6.8, "c": 8.5}, "isotopically_pure_conductivity_W_per_m_K": 7.4, "conductivity_in_100_nm_grains_W_per_m_K": 5.1, "conductivity_by_axis_within_one_100_nm_grain_W_per_m_K": {"a": 4.8, "b": 4.8, "c": 5.7}, "frequency_below_which_heat_is_carried_in_100_nm_grains_cm-1": {"50%": 73, "90%": 335}, "percent_of_heat_by_the_lowest_three_branches_in_100_nm_grains": 68, "lattice_thermal_diffusivity_mm2_per_s": 2.7, "isochoric_heat_capacity_MJ_per_m3_K": 2.74, "heat_carriers": {"median_free_path_nm": 38, "median_speed_km_per_s": 3.1, "median_lifetime_ps": 11, "percent_of_heat_capacity_that_carries_half_the_heat": 1.1}, "frequency_below_which_heat_is_carried_cm-1": {"50%": 61, "90%": 220}, "percent_of_heat_by_frequency_cm-1": {"0 to 50": 32, "50 to 100": 42, "100 to 150": 11, "150 to 200": 4, "200 to 250": 1, "250 to 300": 1, "300 to 350": 2, "350 to 400": 0, "400 to 450": 0, "450 to 500": 2, "over 500": 4}, "percent_of_heat_by_branch": {"1": 34, "2": 23, "3": 21, "4": 4, "5": 3, "6": 2, "7 to 36": 14}, "modes_that_carry_the_most_heat": [{"branch": 3, "at": "q = (1/7, 0, 1/7)", "equivalent_wavevectors": 8, "frequency_cm-1": 67, "speed_km_per_s": 6.4, "lifetime_ps": 17, "percent_of_heat": 4.9}, {"branch": 3, "at": "q = (0, 0, 1/7)", "equivalent_wavevectors": 2, "frequency_cm-1": 58, "speed_km_per_s": 7.4, "lifetime_ps": 27, "percent_of_heat": 3.3}, {"branch": 3, "at": "q = (1/7, 0, 0)", "equivalent_wavevectors": 4, "frequency_cm-1": 45, "speed_km_per_s": 6.5, "lifetime_ps": 19, "percent_of_heat": 2.9}, {"branch": 1, "at": "q = (1/7, 0, 1/7)", "equivalent_wavevectors": 8, "frequency_cm-1": 25, "speed_km_per_s": 2.8, "lifetime_ps": 52, "percent_of_heat": 2.9}, {"branch": 2, "at": "q = (1/7, 0, 0)", "equivalent_wavevectors": 4, "frequency_cm-1": 21, "speed_km_per_s": 3.1, "lifetime_ps": 73, "percent_of_heat": 2.6}, {"branch": 3, "at": "q = (1/7, 1/7, 1/7)", "equivalent_wavevectors": 8, "frequency_cm-1": 73, "speed_km_per_s": 5.9, "lifetime_ps": 12, "percent_of_heat": 2.5}, {"branch": 1, "at": "q = (2/7, 1/7, 1/7)", "equivalent_wavevectors": 16, "frequency_cm-1": 47, "speed_km_per_s": 3.8, "lifetime_ps": 17, "percent_of_heat": 2.4}, {"branch": 2, "at": "q = (1/7, 0, 1/7)", "equivalent_wavevectors": 8, "frequency_cm-1": 41, "speed_km_per_s": 4.0, "lifetime_ps": 21, "percent_of_heat": 2.2}], "heat_capacity_weighted_anharmonic_linewidth_percent_of_frequency": 2.0, "cubic_forces_at_classical_thermal_displacements_percent_of_harmonic": 18, "four_phonon_percent_of_heat_carrying_phonons_scattering": 9, "tunnelling_percent_of_conductivity": 6}, "structure": {"origin_choice": 2, "cell": {"a": 7.151, "c": 6.328}, "sites": [["Th", "4a", 0, 0.75, 0.125], ["Si", "4b", 0, 0.25, 0.375], ["O", "16h", 0, 0.0738, 0.2098]], "relaxed_in": "r²SCAN", "starting_structure": "a measured one from the Crystallography Open Database"}, "ground_state": {"method": "r²SCAN", "program": "dft", "energy_above_hull_meV_per_atom": 0, "magnetic_order": "none"}, "notes_on_the_results": {"notes": ["The conductivity would be 11% higher without four-phonon scattering, and 1% higher in the relaxation-time approximation.", "Our own correction for the longest sound waves, which phono3py's mesh samples poorly, gives 12% of the conductivity.", "Tunnelling isn't calculated again for the mean values without four-phonon scattering, with one isotope of each element and in grains, but is held at 0.41 W/(m K).", "By the fitted force constants, the lowest optical mode at Γ is 121 cm⁻¹, moving the atoms mostly along c, with 96% of its kinetic energy on Th; and the lowest mode of the waves that double the cell, at the zone-boundary point q = (0, 0, 1), is 42 cm⁻¹, moving the atoms mostly perpendicular to c, with 82% of its kinetic energy on Th and 12% on O.", "A separate calculation of its harmonic spectrum, by frozen waves, found no imaginary mode at its own wavevectors."]}, "run_times": {"this_property": ["Drawing of randomly displaced supercells: 1 s on 4 vCPUs (Intel Xeon).", "r²SCAN single point, 66 runs: from 8 s (36 atoms, 4 k-points) to 44 s (36 atoms, 12 k-points) on 4 vCPUs, summing to 17 min.", "r²SCAN single point, 14 runs (60 atoms): from 7 s (2×2×2 k-mesh) to 22 s (9 k-points) on 16 vCPUs, summing to 2.5 min.", "r²SCAN DFPT permittivity and Born charges with their ground state (12 atoms, 4×4×4 k-mesh, further k-points of its own for the field's response): 8 s on 4 vCPUs (AMD EPYC 9R45).", "phono3py and FourPhonon, phonon Boltzmann transport with three-phonon scattering and randomly sampled four-phonon processes, after a fit of force constants to given forces (12 atoms, 686 three-phonon q-points): 3.2 min on 16 vCPUs (AMD EPYC).", "Together these used 2.7 vCPU-hours."]}}